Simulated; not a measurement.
{"formula": "Sr3CaGe2", "space_group": "Ibam", "property": "lattice thermal conductivity", "of": {"temperature_K": 300}, "method": {"name": "harmonic phonons by finite displacements in r²SCAN", "program": "Our DFT code for the forces and phonopy 4.13 for the interpolation, with our own scripts for the force constants and sums", "known_error": "In our tests of r²SCAN, 11 of 136 crystals with a measured structure had an imaginary mode, and in 7 crystals whose lowest mode was at 20i to 73i cm⁻¹, VASP's lay within 9 cm⁻¹ of it."}, "notes": ["Wavevectors q are in the reciprocal axes of the conventional cell. After ≡ comes the shortest equivalent one."], "values": {"conductivity_W_per_m_K": null}, "structure": {"cell": {"a": 7.453, "b": 15.444, "c": 7.129}, "sites": [["Sr", "4a", 0, 0, 0.25], ["Sr", "8j", 0.1928, 0.3107, 0], ["Ca", "4b", 0.5, 0, 0.25], ["Ge", "8j", 0.2313, 0.6135, 0]], "relaxed_in": "r²SCAN", "starting_structure": "a calculated one from the Alexandria database"}, "ground_state": {"method": "r²SCAN", "program": "our DFT code", "energy_above_hull_meV_per_atom": 68, "magnetic_order": "none"}, "notes_on_the_results": {"notes": ["No conductivity was calculated, since the Boltzmann equation needs every phonon to be real.", "There are imaginary modes at 1 of the 5 wavevectors that were calculated. The lowest calculated mode is 24i cm⁻¹ at the zone-boundary point q = (0, 0, 1) ≡ (0, 1, 0). It has 85% of its kinetic energy on Sr, and moves the atoms mostly along c. Sr moves furthest. So the crystal would probably distort at 0 K, unless zero-point motion prevents it. Heat can make such a structure stable, which harmonic phonons can't show.", "The remaining notes are on the crystal's structure and ground state.", "At its size, the gap in r²SCAN is typically 20 to 40% too narrow, by our tests, and can be under half the real one."]}, "run_times": {"this_property": ["Our DFT code, r²SCAN single point (12 atoms, 128 k-points): 34 s on 4 vCPUs (Intel Xeon).", "Our DFT code, r²SCAN single point, 48 runs: from 14 s (12 atoms, 128 k-points) to 1.9 min (24 atoms, 64 k-points) on 16 vCPUs, summing to 36 min.", "Our DFT code, r²SCAN DFPT permittivity and Born charges with their ground state (12 atoms, 96 k-points, 384-point k-mesh for the density and further k-points of its own for the field's response): 98 s on 16 vCPUs (AMD EPYC).", "phonopy, phonon spectrum and thermal properties from given force constants (12 atoms): 6 s on 4 vCPUs (Intel Xeon).", "phonopy, phonon density of states from given force constants (12 atoms): 3 s on 4 vCPUs (Intel Xeon).", "Together these used 10 vCPU-hours."]}}